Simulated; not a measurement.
{"formula": "Ba2Ag3Sb5", "space_group": "C2/c", "property": "Bader charges", "method": {"name": "r²SCAN+rVV10, with Bader's analysis of the density", "program": "our DFT code", "known_error": "In our tests on over 100 crystals, our DFT code's and VASP's mean charges of an element differed by 0.01 e in the median, and by about 0.3 e at most, in perchlorates, where our DFT code's match a calculation with all the electrons."}, "notes": ["Sites are numbered by element in the order of the structure's list, and are given only where an element's atoms differ by 0.05 e or more.", "A Bader charge is not an oxidation state: in a salt it's usually smaller, and in an alloy it also counts how the atoms share the space.", "Our own script averages the atoms' charges, and gives any maximum of the density on a bond between two like atoms of a non-metal or metalloid to those atoms.", "Electrons between the atoms, as in an electride, count as an atom's unless the density has a maximum there.", "The values leave out spin–orbit coupling."], "values": {"mean_charges_e": {"Ba": 1.34, "Ag": -0.27, "Sb": -0.38}, "charges_of_unlike_sites_e": {"Sb1": -0.43, "Sb2": -0.38, "Sb3": -0.25, "Sb4": -0.42}, "mean_basin_volumes_Å3": {"Ba": 28.7, "Ag": 23.1, "Sb": 32.1}}, "structure": {"cell": {"a": 12.945, "b": 14.52, "c": 7.258, "beta": 122.66}, "sites": [["Ba", "8f", 0.2393, 0.1283, 0.2543], ["Ag", "4e", 0, 0.0194, 0.25], ["Ag", "8f", 0.1244, 0.3782, 0.0948], ["Sb", "4e", 0, 0.2796, 0.25], ["Sb", "4e", 0, 0.4889, 0.25], ["Sb", "4e", 0, 0.7518, 0.25], ["Sb", "8f", 0.1265, 0.11, 0.652]], "relaxed_in": "r²SCAN+rVV10", "starting_structure": "a calculated one from the Alexandria database"}, "ground_state": {"method": "r²SCAN+rVV10", "program": "our DFT code", "energy_above_hull_meV_per_atom": 96, "magnetic_order": "none"}, "run_times": {"this_property": ["Our DFT code, r²SCAN+rVV10 single point with Bader charges (20 atoms, 168 k-points): 34 s on 16 vCPUs (AMD EPYC)."]}}